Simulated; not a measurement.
{"formula": "Ag6Ge2O7", "space_group": "P2_1", "property": "orbital make-up of the electronic states", "method": {"name": "r²SCAN, with Löwdin's projections of the states", "program": "our DFT code", "known_error": "In our tests on 61 crystals, our DFT code and VASP agreed within 0.05 eV on a centre and 1 point on a share nine times in ten, but another choice of orbitals often changes a share by 10 to 60% of itself, and typically moves a centre by 0.1 eV, or by 0.3 for an early metal's d and 0.7 for a metal's p."}, "notes": ["Our DFT code projects the states on free atoms' orbitals, made orthogonal by Löwdin's method, and our own script averages over energy, so counts and shares are approximate.", "A shell's centre is the mean energy of the middle 80% of its filled states, over all its element's atoms, and its marks are the means around their 10% and 90% points. Its count includes its share of the bonds, so a formally empty shell has one too.", "What a shell has below the lowest energy that is counted, as in the 2s bands of N, O and F, is left out, so its count can be short.", "Energies are from the valence-band top, and states are counted down to −12 eV, or −17 for Ge 4s. A shell may have gaps between its marks, so its centre is a mean and needn't be a level. Weight in a distant band can pull a mark far out, and the centre too.", "The shares of the highest filled and the lowest empty state are means over any states that are degenerate with them. Those within 0.3 eV can differ, since a flatter band nearby can outweigh that state.", "The remaining notes are on the crystal's structure and ground state.", "r²SCAN puts Cu's and Ag's filled d levels too high, so such a compound's gap is typically 0.8 to 1.5 eV too narrow, and can close."], "caution": "Some of these results are doubtful; see the notes after them.", "structure": {"cell": {"a": 5.397, "b": 10.104, "c": 15.996, "beta": 90.42}, "sites": [["Ag", "2a", 0.1911, -0.0048, 0.1735], ["Ag", "2a", 0.2026, 0.3278, 0.5734], ["Ag", "2a", 0.2284, 0.2889, 0.0844], ["Ag", "2a", 0.2202, 0.9861, 0.678], ["Ag", "2a", 0.2019, 0.7812, 0.8123], ["Ag", "2a", 0.1977, 0.7715, 0.5511], ["Ag", "2a", 0.2205, 0.4987, 0.4234], ["Ag", "2a", 0.2214, 0.5286, 0.7055], ["Ag", "2a", 0.2418, 0.7828, 0.3479], ["Ag", "2a", 0.2018, 0.7288, 0.0143], ["Ag", "2a", 0.2198, 0.5, 0.1958], ["Ag", "2a", 0.3215, 0.4793, 0.9241], ["Ge", "2a", 0.211, 0.2513, 0.7956], ["Ge", "2a", 0.2554, 0.0344, 0.9351], ["Ge", "2a", 0.2706, 0.0549, 0.4702], ["Ge", "2a", 0.2766, 0.2389, 0.3045], ["O", "2a", -0.0008, 0.1672, 0.7311], ["O", "2a", 0.053, 0.3425, 0.8742], ["O", "2a", 0.0503, 0.7288, 0.6895], ["O", "2a", 0.0545, 0.5501, 0.5427], ["O", "2a", 0.0692, 0.5388, 0.0683], ["O", "2a", 0.3652, 0.1193, 0.5662], ["O", "2a", 0.3778, 0.097, 0.028], ["O", "2a", 0.3569, 0.8695, 0.9236], ["O", "2a", 0.393, 0.1684, 0.2137], ["O", "2a", 0.3714, 0.4056, 0.3119], ["O", "2a", 0.3882, 0.8948, 0.4554], ["O", "2a", 0.3835, 0.1249, 0.8494], ["O", "2a", 0.4093, 0.1563, 0.3917], ["O", "2a", 0.4175, 0.3509, 0.7411]], "relaxed_in": "r²SCAN", "starting_structure": "a measured one from the Crystallography Open Database"}, "values": {"filled_shells": {"Ag 4d": {"electrons_per_atom": 9.8, "centre_eV": -2.68, "lower_mark_eV": -4.4, "upper_mark_eV": -1.2}, "Ge 4s": {"electrons_per_atom": 0.5, "centre_eV": -8.24, "lower_mark_eV": -9.0, "upper_mark_eV": -5.5}, "Ge 4p": {"electrons_per_atom": 1.0, "centre_eV": -5.27, "lower_mark_eV": -6.5, "upper_mark_eV": -2.1}, "O 2p": {"electrons_per_atom": 5.0, "centre_eV": -3.8, "lower_mark_eV": -6.5, "upper_mark_eV": -1.0}}, "shares_within_0.3_eV_of_the_valence_band_top_percent": {"Ag 4d": 52, "O 2p": 42, "Ge 4p": 1, "the rest": 5}, "shares_within_0.3_eV_of_the_conduction_band_bottom_percent": {"Ag 4d": 26, "O 2p": 17, "Ge 4s": 4, "Ge 4p": 1, "the rest": 53}, "shares_of_the_highest_filled_state_percent": {"Ag 4d": 49, "O 2p": 47, "the rest": 3}, "shares_of_the_lowest_empty_state_percent": {"Ag 4d": 30, "O 2p": 14, "Ge 4s": 4, "Ge 4p": 1, "the rest": 51}}, "ground_state": {"method": "r²SCAN", "program": "our DFT code", "energy_above_hull_meV_per_atom": 17, "magnetic_order": "none"}, "notes_on_the_results": {"notes": ["The rest of the states lies in shells that aren't named, such as most elements' outer s, or in no orbital, as between the atoms. At the conduction-band bottom it is so large that the named shells are a poor description. Most metals' empty p shells aren't projected on, so their neighbours' counts and shares take in part of that weight.", "The remaining notes are on the crystal's structure and ground state.", "The crystal's relaxation moved far from the starting structure."]}, "run_times": {"this_property": ["Our DFT code, r²SCAN single point with density of states (60 atoms, 54 k-points, 264-point k-mesh for the density of states): 24 min on 16 vCPUs (Intel Xeon)."]}}